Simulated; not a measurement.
{"formula": "LiBaBiS3", "space_group": "Pnma", "property": "orbital make-up of the electronic states", "method": {"name": "r²SCAN, with Löwdin's projections of the states", "program": "our DFT code", "known_error": "In our tests on 61 crystals, our DFT code and VASP agreed within 0.05 eV on a centre and 1 point on a share nine times in ten, but another choice of orbitals often changes a share by 10 to 60% of itself, and typically moves a centre by 0.1 eV, or by 0.3 for an early metal's d and 0.7 for a metal's p."}, "notes": ["Our DFT code projects the states on free atoms' orbitals, made orthogonal by Löwdin's method, and our own script averages over energy, so counts and shares are approximate.", "A shell's centre is the mean energy of the middle 80% of its filled states, over all its element's atoms, and its marks are the means around their 10% and 90% points. Its count includes its share of the bonds, so a formally empty shell has one too.", "Energies are from the valence-band top, and states are counted down to −17 eV. A shell may have gaps between its marks, so its centre is a mean and needn't be a level. Weight in a distant band can pull a mark far out, and the centre too.", "The shares of the highest filled and the lowest empty state are means over any states that are degenerate with them. Those within 0.3 eV can differ, since a flatter band nearby can outweigh that state.", "The rest of the states lies in shells that aren't named, such as most elements' outer s, or in no orbital, as between the atoms. Most metals' empty p shells aren't projected on, so their neighbours' counts and shares take in part of that weight.", "The empty d shell of Ba is projected on for the shares, and not for the counts.", "The d shell of Ba is wide enough to take in part of the neighbours' states, so its weight in the filled states can be too high.", "These states are calculated without spin–orbit coupling, which would split Ba 5p and Bi 6p.", "The remaining notes are on the crystal's structure and ground state.", "Without spin–orbit coupling, the gap in r²SCAN of a compound of Pb, Bi or Po can be far wider than the real one, as it is in PbTe and Bi₂Te₃.", "With spin–orbit coupling a gap in r²SCAN is usually too narrow, so it needn't be nearer the real one than the gap without."], "values": {"filled_shells": {"Ba 5p": {"electrons_per_atom": 6.0, "centre_eV": -12.59, "lower_mark_eV": -13.3, "upper_mark_eV": -11.7}, "Bi 6s": {"electrons_per_atom": 1.9, "centre_eV": -9.88, "lower_mark_eV": -13.3, "upper_mark_eV": -2.5}, "Bi 6p": {"electrons_per_atom": 2.2, "centre_eV": null, "lower_mark_eV": null, "upper_mark_eV": -2.4}, "S 3p": {"electrons_per_atom": 5.1, "centre_eV": -2.0, "lower_mark_eV": -3.9, "upper_mark_eV": -0.9}}, "shares_within_0.3_eV_of_the_valence_band_top_percent": {"S 3p": 77, "Bi 6s": 15, "Ba 5d": 4, "Bi 6p": 2, "the rest": 2}, "shares_within_0.3_eV_of_the_conduction_band_bottom_percent": {"Bi 6p": 64, "S 3p": 13, "Ba 5d": 5, "the rest": 18}, "shares_of_the_highest_filled_state_percent": {"S 3p": 81, "Bi 6s": 16, "Ba 5d": 1, "the rest": 2}, "shares_of_the_lowest_empty_state_percent": {"Bi 6p": 69, "S 3p": 11, "Ba 5d": 1, "the rest": 20}}, "structure": {"cell": {"a": 10.474, "b": 4.16, "c": 13.619}, "sites": [["Li", "4c", 0.2456, 0.25, 0.2208], ["Ba", "4c", 0.2557, 0.25, 0.4959], ["Bi", "4c", 0.0045, 0.25, 0.7483], ["S", "4c", 0.0584, 0.25, 0.1159], ["S", "4c", 0.2528, 0.25, 0.8196], ["S", "4c", 0.4318, 0.25, 0.1145]], "relaxed_in": "r²SCAN", "starting_structure": "a guess, made by putting other elements into another crystal's structure, and relaxing or resizing it with learned potentials"}, "ground_state": {"method": "r²SCAN", "program": "our DFT code", "energy_above_hull_meV_per_atom": 0, "magnetic_order": "none"}, "notes_on_the_results": {"notes": ["Part of Bi 6p lies far down, among the s bands, which pull its lower mark down to −12.0 eV, and can pull its centre too, which comes out at −4.40 eV, so neither is given as a value.", "The highest energy at which Ba 5p holds most of the states is −12.31 eV, with no empty range between that and the next filled states."]}, "run_times": {"this_property": ["Our DFT code, r²SCAN single point with density of states, 2 runs (24 atoms, 54 k-points, 312-point k-mesh for the density of states): 80 to 83 s each on 16 vCPUs (Intel Xeon).", "Of these, the runs added for the analysis of the shells (methods run: r²SCAN) used 21 vCPU-minutes.", "Of these, the runs added for the analysis of the band edges (methods run: r²SCAN) used 22 vCPU-minutes.", "A calculation may also rest on runs that weren't added for it."]}}